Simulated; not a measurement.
{"formula": "Au2SCl2", "space_group": "P-1", "property": "orbital make-up of the electronic states", "method": {"name": "r²SCAN+rVV10, with Löwdin's projections of the states", "program": "our DFT code", "known_error": "In our tests on 61 crystals, our DFT code and VASP agreed within 0.05 eV on a centre and 1 point on a share nine times in ten, but another choice of orbitals often changes a share by 10 to 60% of itself, and typically moves a centre by 0.1 eV, or by 0.3 for an early metal's d and 0.7 for a metal's p."}, "notes": ["Our DFT code projects the states on free atoms' orbitals, made orthogonal by Löwdin's method, and our own script averages over energy, so counts and shares are approximate.", "A shell's centre is the mean energy of the middle 80% of its filled states, over all its element's atoms, and its marks are the means around their 10% and 90% points. Its count includes its share of the bonds, so a formally empty shell has one too.", "Energies are from the valence-band top, and states are counted down to −12 eV, or −17 for S 3p and Cl 3p. A shell may have gaps between its marks, so its centre is a mean and needn't be a level. Weight in a distant band can pull a mark far out, and the centre too.", "The shares of the highest filled and the lowest empty state are means over any states that are degenerate with them. Those within 0.3 eV can differ, since a flatter band nearby can outweigh that state.", "The rest of the states lies in shells that aren't named, such as most elements' outer s, or in no orbital, as between the atoms. Most metals' empty p shells aren't projected on, so their neighbours' counts and shares take in part of that weight.", "These states are calculated without spin–orbit coupling, which would split Au 5d."], "caution": "The crystal's structure or ground state is in some doubt; see the notes after the results.", "structure": {"cell": {"a": 3.554, "b": 7.143, "c": 9.097, "alpha": 83.76, "beta": 78.68, "gamma": 79.69}, "sites": [["Au", "2i", 0.0806, 0.3658, 0.3312], ["Au", "2i", 0.2347, 0.7427, 0.9946], ["S", "2i", 0.4037, 0.5061, 0.8274], ["Cl", "2i", 0.0622, 0.9616, 0.1816], ["Cl", "2i", 0.4242, 0.7637, 0.5023]], "relaxed_in": "r²SCAN+rVV10", "starting_structure": "a calculated one from the Alexandria database"}, "values": {"filled_shells": {"Au 5d": {"electrons_per_atom": 9.4, "centre_eV": -4.06, "lower_mark_eV": -6.3, "upper_mark_eV": -2.1}, "S 3p": {"electrons_per_atom": 4.4, "centre_eV": -4.67, "lower_mark_eV": -7.1, "upper_mark_eV": -1.6}, "Cl 3p": {"electrons_per_atom": 5.4, "centre_eV": -3.38, "lower_mark_eV": -5.9, "upper_mark_eV": -1.4}}, "shares_within_0.3_eV_of_the_valence_band_top_percent": {"Cl 3p": 34, "Au 5d": 28, "S 3p": 24, "the rest": 13}, "shares_within_0.3_eV_of_the_conduction_band_bottom_percent": {"Au 5d": 37, "S 3p": 35, "Cl 3p": 22, "the rest": 6}, "shares_of_the_highest_filled_state_percent": {"Cl 3p": 35, "S 3p": 29, "Au 5d": 25, "the rest": 12}, "shares_of_the_lowest_empty_state_percent": {"Au 5d": 39, "S 3p": 36, "Cl 3p": 18, "the rest": 7}}, "ground_state": {"method": "r²SCAN+rVV10", "program": "our DFT code", "energy_above_hull_meV_per_atom": 0, "magnetic_order": "none"}, "notes_on_the_results": {"notes": ["The remaining notes are on the crystal's structure and ground state.", "In r²SCAN+rVV10, a gap as narrow as this crystal's is often half the real one, or less."]}, "run_times": {"this_property": ["Our DFT code, r²SCAN+rVV10 single point with density of states (10 atoms, 144 k-points, 896-point k-mesh for the density of states): 59 s on 16 vCPUs (Intel Xeon)."]}}